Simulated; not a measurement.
{"formula": "LiAlO2", "space_group": "R-3m", "property": "lattice thermal conductivity", "of": {"temperature_K": 600}, "method": {"name": "the phonons' Boltzmann equation with three-phonon, four-phonon and isotope scattering, and wave-like tunnelling between branches, on forces from r²SCAN", "program": "The DFT code, phono3py 4.13 and FourPhonon 1.3, with our own scripts for the force constants", "known_error": "In our test of r²SCAN near 300 K on 44 crystals that are bonded in three dimensions, it lay typically 13% above single crystals' measured values and 50% above polycrystals', and one in ten was off by a factor of 2."}, "notes": ["The conductivity is a mean over directions, for the perfect lattice as it is at 0 K, whether or not that survives to this temperature.", "The force constants were fitted to the forces in 108 randomly displaced supercells, with Born charges found by perturbation theory with r²SCAN.", "The strongest bonds set the cubic forces' share, which says little of a loosely held atom.", "The carriers' medians are weighted by the heat that each mode carries, and that of the free path needn't be the product of the other two. These medians follow whichever modes still carry the heat, so more scattering can raise them.", "The carriers' speed along a direction is only its part that way, and the figures that name no direction are of the mean.", "Branches are counted from the lowest at each wavevector.", "The phonons' mesh has 3,969 wavevectors, and a listed mode's share of the heat is that of all its equivalent wavevectors together. The modes nearest Γ also stand for the longer waves that the mesh misses, so their shares, and those of the lowest frequencies, depend on the mesh. The four-phonon rates are sampled at random, so the lifetime and share of a mode that is scattered mostly that way can be far off.", "Tunnelling between branches is in the conductivity, and is left out of the shares of the heat and of the medians.", "The crystal is taken as perfectly ordered, and any mixing of its elements on one kind of site, as in a solid solution, would usually lower the conductivity, and greatly if their masses differ widely.", "Wavevectors q are in the reciprocal axes of the conventional cell.", "The remaining notes are on the crystal's structure and ground state.", "The measured crystal that matches it was made under high pressure, and may be only metastable at normal pressure.", "The gap in r²SCAN is typically 20 to 30% too narrow, by our tests."], "values": {"conductivity_W_per_m_K": 11, "conductivity_by_axis_W_per_m_K": {"a": 13, "b": 13, "c": 5.2}, "isotopically_pure_conductivity_W_per_m_K": 11, "conductivity_in_100_nm_grains_W_per_m_K": 9.4, "conductivity_by_axis_within_one_100_nm_grain_W_per_m_K": {"a": 12, "b": 12, "c": 4.4}, "frequency_below_which_heat_is_carried_in_100_nm_grains_cm-1": {"50%": 251, "90%": 575}, "percent_of_heat_by_the_lowest_three_branches_in_100_nm_grains": 63, "lattice_thermal_diffusivity_mm2_per_s": 2.3, "isochoric_heat_capacity_MJ_per_m3_K": 4.65, "heat_carriers": {"median_free_path_nm": 4.4, "median_speed_km_per_s": 5.5, "median_lifetime_ps": 0.83, "percent_of_heat_capacity_that_carries_half_the_heat": 3.6}, "heat_carriers_along_the_best_direction": {"median_speed_km_per_s": 4.3, "median_lifetime_ps": 0.75, "percent_of_heat_capacity_that_carries_half_the_heat": 2.6}, "heat_carriers_along_the_worst_direction": {"median_speed_km_per_s": 3.9, "median_lifetime_ps": 1.7, "percent_of_heat_capacity_that_carries_half_the_heat": 0.64}, "frequency_below_which_heat_is_carried_cm-1": {"50%": 230, "90%": 551}, "percent_of_heat_by_frequency_cm-1": {"0 to 100": 18, "100 to 200": 24, "200 to 300": 21, "300 to 400": 13, "400 to 500": 10, "500 to 600": 6, "600 to 700": 5, "over 700": 2}, "percent_of_heat_by_branch": {"1": 14, "2": 30, "3": 24, "4": 6, "5": 4, "6": 2, "7 to 12": 20}, "modes_that_carry_the_most_heat": [{"branch": 3, "at": "q = (1/21, 0, 0)", "equivalent_wavevectors": 6, "frequency_cm-1": 76, "speed_km_per_s": 12, "lifetime_ps": 9.3, "percent_of_heat": 3.9}, {"branch": 2, "at": "q = (1/21, 0, 0)", "equivalent_wavevectors": 6, "frequency_cm-1": 45, "speed_km_per_s": 7.0, "lifetime_ps": 14, "percent_of_heat": 2.1}, {"branch": 2, "at": "q = (1/21, 0, 1/3)", "equivalent_wavevectors": 6, "frequency_cm-1": 69, "speed_km_per_s": 6.6, "lifetime_ps": 10, "percent_of_heat": 1.5}, {"branch": 2, "at": "q = (0, 1/21, 1/3)", "equivalent_wavevectors": 6, "frequency_cm-1": 68, "speed_km_per_s": 6.7, "lifetime_ps": 8.8, "percent_of_heat": 1.3}, {"branch": 3, "at": "q = (0, 0, 1/3)", "equivalent_wavevectors": 2, "frequency_cm-1": 70, "speed_km_per_s": 8.7, "lifetime_ps": 10, "percent_of_heat": 1.2}, {"branch": 3, "at": "q = (1/21, 1/21, 0)", "equivalent_wavevectors": 6, "frequency_cm-1": 129, "speed_km_per_s": 11, "lifetime_ps": 3.5, "percent_of_heat": 1.1}, {"branch": 1, "at": "q = (1/21, 0, 1/3)", "equivalent_wavevectors": 6, "frequency_cm-1": 63, "speed_km_per_s": 6.5, "lifetime_ps": 7.7, "percent_of_heat": 1.1}, {"branch": 3, "at": "q = (1/21, 1/21, 1/3)", "equivalent_wavevectors": 12, "frequency_cm-1": 136, "speed_km_per_s": 10, "lifetime_ps": 1.8, "percent_of_heat": 1.0}], "heat_capacity_weighted_anharmonic_linewidth_percent_of_frequency": 3.9, "that_linewidth_without_four_phonon_scattering_percent": 2.2, "cubic_forces_at_classical_thermal_displacements_percent_of_harmonic": 18, "four_phonon_percent_of_heat_carrying_phonons_scattering": 24, "tunnelling_percent_of_conductivity": 7}, "structure": {"cell": {"a": 2.797, "c": 14.162}, "sites": [["Li", "3a", 0, 0, 0], ["Al", "3b", 0, 0, 0.5], ["O", "6c", 0, 0, 0.2385]], "relaxed_in": "r²SCAN", "starting_structure": "a measured one from the Crystallography Open Database"}, "ground_state": {"method": "r²SCAN", "program": "dft", "energy_above_hull_meV_per_atom": 0, "magnetic_order": "none"}, "notes_on_the_results": {"notes": ["The conductivity would be 48% higher without four-phonon scattering, and 1% lower in the relaxation-time approximation.", "Our own correction for the longest sound waves, which phono3py's mesh samples poorly, gives 6% of the conductivity.", "The grains' walls are taken to scatter every phonon. The conductivity in grains includes 0.78 W/(m K) of tunnelling, which was calculated again with the walls' scattering added to the modes' widths. The values by axis within one grain include tunnelling.", "Tunnelling isn't calculated again for the mean values without four-phonon scattering and with one isotope of each element, but is held at 0.78 W/(m K).", "By the fitted force constants, the lowest optical mode at Γ is 257 cm⁻¹, moving the atoms mostly perpendicular to c, with 89% of its kinetic energy on Li; and the lowest mode of the waves that double the cell, at q = (0, 0, 3/2), is 110 cm⁻¹, moving the atoms mostly perpendicular to c, with 51% of its kinetic energy on O and 49% on Al. A mode can be low because its atoms are heavy, so these shares needn't show which atom is held most loosely.", "A separate calculation of its harmonic spectrum, by frozen waves, found no imaginary mode at its own wavevectors."]}, "run_times": {"this_property": ["Drawing of randomly displaced supercells: 2 s on 4 vCPUs (Intel Xeon).", "r²SCAN single point, 112 runs: from 4 s (20 atoms, 18 k-points) to 10 s (32 atoms, 24 k-points) on 4 vCPUs (AMD EPYC), summing to 12 min.", "r²SCAN DFPT permittivity and Born charges with their ground state (4 atoms, 256 k-points, further k-points of its own for the field's response): 10 s on 4 vCPUs (AMD EPYC).", "phono3py and FourPhonon, phonon Boltzmann transport with three-phonon scattering and randomly sampled four-phonon processes, after a fit of force constants to given forces (4 atoms, 3,969 three-phonon q-points): 4.1 min on 16 vCPUs (AMD EPYC).", "Together these used 1.9 vCPU-hours."]}}